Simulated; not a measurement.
{"formula": "Te", "space_group": "P3_121", "property": "an insulator's quasiparticle gap, with spin–orbit coupling", "method": {"name": "G₀W₀ with spin–orbit coupling, starting from the crystal as relaxed in r²SCAN+rVV10", "program": "dft", "run_in": "G₀W₀ with spin–orbit coupling", "as_run": ["G₀W₀ from r²SCAN, by the DFT code, on the structure that r²SCAN+rVV10 relaxed in the DFT code, with the screening's full dependence on frequency and without phonons."], "in_general": "One step of many-body perturbation theory corrects the band edges, usually r²SCAN's. With elements beyond Ni, each then moves as spin–orbit coupling moves it in r²SCAN. Excitons and phonons are left out. On 23 heavy-atom crystals it missed measured gaps by 0.2 eV on average and 0.9 at worst, mostly too wide. Beyond those, CsF's was 0.8 too narrow. Copper's filled d levels make gaps about 1 eV too narrow, probably partly because our basis is incomplete. The DFT code calculates the quasiparticle levels, and r²SCAN's with and without the coupling. Our own scripts extrapolate the first in plane waves and k-points, interpolate them onto the crystal's denser bands, and add the coupling's effect."}, "structure": {"cell": {"a": 4.466, "c": 5.949}, "sites": [["Te", "3a", 0.2649, 0, "1/3"]], "relaxed_in": "r²SCAN+rVV10", "starting_structure": "a measured one from the Crystallography Open Database"}, "values": {"band_gap_by_G₀W₀_plus_r²SCAN's_shift_by_spin–orbit_coupling_in_eV": null, "least_direct_gap_by_G₀W₀_plus_r²SCAN's_shift_by_spin–orbit_coupling_in_eV": null, "excess_of_the_least_direct_gap_over_the_band_gap_by_G₀W₀_plus_r²SCAN's_shift_by_spin–orbit_coupling_in_eV": null}, "notes_on_the_results": {"notes": ["G₀W₀ from r²SCAN, by the DFT code, on the structure that r²SCAN+rVV10 relaxed in the DFT code, with the screening's full dependence on frequency and without phonons.", "Band gap by G₀W₀, without spin–orbit coupling: 0.51 eV, indirect, from a point near k = (0.33, 0.33, 0.47) to H. At their nearest, the two edges' k-points lie 0.03 Å⁻¹ apart. The least direct gap is 0.54 eV, at H. Here k is in the reciprocal axes of the conventional cell.", "The gap with the coupling isn't given as a value. The coupling leaves r²SCAN with a least direct gap of 0.14 eV, too narrow to rule out an inversion of the bands. Adding its shifts all the same would leave 0.33 eV, which may be far out and doesn't count as a result. If the bands are inverted, the shifts go to the wrong states, and that figure is too wide by about twice r²SCAN's inverted gap.", "In r²SCAN without rVV10, G₀W₀'s two edge states lie 0.32 eV apart. With bare exact exchange in place of r²SCAN's exchange and correlation they would lie 4.1 eV apart, so screening takes back 3.6 eV. The quasiparticles' weights Z are 0.74 at the top and 0.74 at the bottom.", "Convergence: 144 k-points, with the screening and the empty bands cut off at 100 eV, give an unconverged 0.50 eV. Extrapolating the mesh, from 72 and 144 points, changes that by −0.02 eV. Extrapolating the basis, by runs with harder PAW files and cutoffs of up to 400 eV on a coarser mesh, and by a remainder that is fitted to higher cutoffs in small cells, changes it by +0.04 eV. The numerical error is about ±0.06 eV, mostly from the basis."], "on_the_method": {"caveats": ["The numerical error is about ±0.06 eV, mostly from the basis."]}}, "run_times": {"this_calculation": ["G₀W₀@r²SCAN quasiparticle energies with their ground state, 6 runs (3 atoms): from 5 s (6 k-points, 257 bands, 100 eV screening cutoff) to 2.0 min (6 k-points, 1,890 bands, 400 eV screening cutoff) on 4 vCPUs, summing to 3.5 min.", "r²SCAN+rVV10 single point with band energies, 2 runs (3 atoms, 288 k-points): 4 s (bands at 4 k-points) and 6 s (bands at 24 k-points) on 4 vCPUs (Intel Xeon).", "r²SCAN single point, 2 runs (3 atoms): 4 s (100 k-points) and 4 s (525 k-points) on 4 vCPUs.", "r²SCAN single point with band energies, 5 runs (3 atoms, 288 k-points): from 4 s (bands at 5 k-points) to 12 s (bands at 132 k-points) on 4 vCPUs, summing to 40 s.", "r²SCAN+SOC single point with band energies (3 atoms, 144 k-points, with a search for the band edges over many further k-points): 11 s on 4 vCPUs (AMD EPYC 9R45).", "Together these used 18 vCPU-minutes."]}}